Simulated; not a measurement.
{"formula": "FeRu5Al6", "space_group": "Immm", "property": "Bader charges", "method": {"name": "r²SCAN, with Bader's analysis of the density", "program": "our DFT code", "known_error": "In our tests on over 100 crystals, our DFT code's and VASP's mean charges of an element differed by 0.01 e in the median, and by about 0.3 e at most, in perchlorates, where our DFT code's match a calculation with all the electrons."}, "notes": ["Sites are numbered by element in the order of the structure's list, and are given only where an element's atoms differ by 0.05 e or more.", "A Bader charge is not an oxidation state: in a salt it's usually smaller, and in an alloy it also counts how the atoms share the space.", "Our own script averages the atoms' charges, and gives any maximum of the density on a bond between two like atoms of a non-metal or metalloid to those atoms.", "Electrons between the atoms, as in an electride, count as an atom's unless the density has a maximum there.", "The remaining notes are on the crystal's structure and ground state.", "r²SCAN can give a metal moments that are too large, or that the real one lacks, and can choose the wrong order."], "values": {"mean_charges_e": {"Fe": -0.11, "Ru": -2.36, "Al": 1.99}, "charges_of_unlike_sites_e": {"Ru1": -2.47, "Ru2": -2.46, "Ru3": -2.21}, "mean_basin_volumes_Å3": {"Fe": 13.9, "Ru": 22.8, "Al": 5.3}}, "structure": {"cell": {"a": 4.199, "b": 6.052, "c": 12.562}, "sites": [["Fe", "2a", 0, 0, 0], ["Ru", "2d", 0.5, 0, 0.5], ["Ru", "4i", 0, 0, 0.3298], ["Ru", "4j", 0.5, 0, 0.1516], ["Al", "4h", 0, 0.2261, 0.5], ["Al", "8l", 0, 0.2619, 0.1728]], "relaxed_in": "r²SCAN", "starting_structure": "a calculated one from the Alexandria database"}, "ground_state": {"method": "r²SCAN", "program": "our DFT code", "energy_above_hull_meV_per_atom": 0, "magnetic_order": "antiferromagnetic"}, "run_times": {"this_property": ["Our DFT code, r²SCAN single point with Bader charges (24 atoms, 256 k-points, spin-polarised): 67 s on 16 vCPUs (AMD EPYC)."]}}